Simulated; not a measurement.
{"formula": "MgZn2O3", "space_group": "Immm", "property": "Bader charges", "method": {"name": "r²SCAN, with Bader's analysis of the density", "program": "our DFT code", "known_error": "In our tests on over 100 crystals, our DFT code's and VASP's mean charges of an element differed by 0.01 e in the median, and by about 0.3 e at most, in perchlorates, where our DFT code's match a calculation with all the electrons."}, "notes": ["A Bader charge is not an oxidation state: in a salt it's usually smaller, and in an alloy it also counts how the atoms share the space.", "Our own script averages the atoms' charges, and gives any maximum of the density on a bond between two like atoms of a non-metal or metalloid to those atoms.", "The remaining notes are on the crystal's structure and ground state.", "The gap of an oxide of Zn, Cd, In or tetravalent Sn in r²SCAN is often half the real one."], "caution": "The crystal's structure or ground state is in some doubt; see the notes after the results.", "values": {"mean_charges_e": {"Mg": 1.75, "Zn": 1.32, "O": -1.46}, "mean_basin_volumes_Å3": {"Mg": 4.5, "Zn": 8.5, "O": 12.0}}, "structure": {"cell": {"a": 3.007, "b": 4.246, "c": 9.005}, "sites": [["Mg", "2a", 0, 0, 0], ["Zn", "4i", 0, 0, 0.3324], ["O", "2d", 0.5, 0, 0.5], ["O", "4j", 0.5, 0, 0.1633]], "relaxed_in": "r²SCAN", "starting_structure": "a calculated one from the Alexandria database"}, "ground_state": {"method": "r²SCAN", "program": "our DFT code", "energy_above_hull_meV_per_atom": 65, "magnetic_order": "none"}, "notes_on_the_results": {"notes": ["The remaining notes are on the crystal's structure and ground state.", "Another structure of this formula, one from Alexandria in space group Cc, lies 18 meV per atom below the crystal."]}, "run_times": {"this_property": ["Our DFT code, r²SCAN single point with Bader charges (6 atoms, 576 k-points): 9 s on 4 vCPUs (AMD EPYC)."]}}